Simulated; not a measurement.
{"formula": "ZnIn2TiO6", "space_group": "R3", "property": "electronic permittivity and Born charges", "method": {"name": "HSE06 perturbation theory, with the ions held, on the structure from r²SCAN", "program": "dft", "known_error": "In our tests of HSE06 on 19 crystals without moments, the electronic permittivity was typically 2% from the measured one, and at worst 35% too low."}, "notes": ["The indices and the reflectance, at normal incidence, hold well below the gap and above the vibrations, and the polarisability is by Clausius and Mossotti's relation. A single permittivity is a mean over directions, and the single index and the reflectance follow from the mean electronic permittivity. The principal indices are listed lowest first, and the birefringence is their spread.", "Tensors have x along a and y in the plane of a and b, and a Born tensor is that of the atom at its site's listed position, with a row for each direction of the field. An element's sites are numbered in the structure's order.", "The structure's stability wasn't tested in HSE06.", "The remaining notes are on the crystal's structure and ground state.", "The gap in r²SCAN is typically 20 to 30% too narrow, by our tests."], "caution": "Some of these results are doubtful; see the notes after them.", "structure": {"cell": {"a": 5.313, "c": 14.198}, "sites": [["Zn", "3a", 0, 0, 0], ["In", "3a", 0, 0, 0.2727], ["In", "3a", 0, 0, 0.7727], ["Ti", "3a", 0, 0, 0.4857], ["O", "9b", 0, 0.3687, 0.2114], ["O", "9b", 0.0511, 0.6822, 0.0506]], "relaxed_in": "r²SCAN", "starting_structure": "a calculated one from the Alexandria database"}, "values": {"electronic_permittivity": 4.45, "refractive_index": 2.11, "principal_refractive_indices": [2.038, 2.143, 2.143], "birefringence": 0.106, "reflectance_below_the_gap": 0.127, "electronic_polarisability_Å3_per_formula_unit": 14.8, "electronic_permittivity_tensor": [[4.59, 0, 0], [0, 4.59, 0], [0, 0, 4.15]], "born_charges_e": [{"site": "Zn", "mean": 2.51, "tensor": [[2.56, -0.18, 0], [0.18, 2.56, 0], [0, 0, 2.42]]}, {"site": "In1", "mean": 3.54, "tensor": [[3.4, 0.22, 0], [-0.22, 3.4, 0], [0, 0, 3.83]]}, {"site": "In2", "mean": 3.39, "tensor": [[3.69, 0.04, 0], [-0.04, 3.69, 0], [0, 0, 2.8]]}, {"site": "Ti", "mean": 5.05, "tensor": [[5.39, -0.19, 0], [0.19, 5.39, 0], [0, 0, 4.37]]}, {"site": "O1", "mean": -2.51, "tensor": [[-2.39, -0.69, 0.23], [-0.75, -2.98, 0.87], [0.23, 0.96, -2.16]]}, {"site": "O2", "mean": -2.32, "tensor": [[-2.69, -0.05, -0.32], [-0.06, -1.97, 0.34], [-0.29, 0.39, -2.31]]}]}, "ground_state": {"method": "r²SCAN", "program": "dft", "energy_above_hull_meV_per_atom": 49, "magnetic_order": "none"}, "notes_on_the_results": {"notes": ["Those differ slightly, which adds to the error of any difference between the runs, and can by itself fail a check.", "The field's first k-mesh was too coarse, so HSE06's response is from a finer one.", "The remaining notes are on the crystal's structure and ground state.", "The crystal's relaxation moved far from the starting structure."]}, "run_times": {"this_property": ["HSE06 single point (10 atoms, 25 k-points): 17 s on 16 vCPUs (Intel Xeon).", "HSE06 DFPT permittivity and Born charges with their ground state (10 atoms, 25 k-points): 3.3 min on 16 vCPUs (Intel Xeon).", "HSE06 DFPT permittivity and Born charges with their ground state (10 atoms, 98 k-points, further k-points of its own for the field's response): 61 s on 16 vCPUs (Intel Xeon).", "Together these used 73 vCPU-minutes."]}}